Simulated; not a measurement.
{"case": "Fe as an interstitial at the interface of SiO₂ on Si(001), abrupt model", "method": "The results below are calculated by density functional theory, and not measured. Each follows the name of its functional. The learned potential PET-MAD relaxed 244 starting structures. From its lowest, the roomiest holes and displacements of the best, r²SCAN in our DFT code (PAW, 500 eV, Gaussian smearing of 0.1 eV) relaxed 44 to 0.02 eV/Å on a shifted 3×3 k-mesh, and gave the listed sites' values on 6×6. The slab has a dipole correction. Its two ends are held, at the distance that PET-MAD's relaxation or else the clean cell gave, unless r²SCAN's stress across it was over 0.3 GPa and so reset that. HSE06, also in our DFT code, ran on the whole cell at r²SCAN's structures. Its value is its difference from r²SCAN on 3×3, added to r²SCAN's. Taking that on 2×2 instead moves the energies and shifts that are given by up to 0.01 eV. For the lower density, only each region's lowest site, and any undistorted rival of a distorted one, were relaxed again by r²SCAN in a wider cell, with spin where they had it and values on 3×3. The meshes leave a change of under about 0.03 eV between the densities unresolved. A site has spin only where a moment is given, but HSE06 also allows it on the others that have no wide gap. Nothing has spin–orbit coupling.", "check_against_measurements": "This method failed its check against measurements: at Si/SiO₂, r²SCAN missed six segregation energies from silicon's interior by 0.46 eV (root mean square), binding all five donors and acceptors 0.4 to 0.5 eV too weakly, and HSE06 did no better. Four energies that involve the oxide's interior put the dopant 2.5 to 4.6 eV too high there, and five potential steps missed measured changes in the band offset, mostly at unknown densities of dopant, by 1.06 eV, against 0.64 eV for guessing no change. No measurement tested the offsets themselves, which site is lowest, or any interface but SiO₂ on Si and on SiC.", "numerical_checks": "In 13 cases at insulators, r²SCAN single points in VASP came within 0.06 eV of our DFT code's for one segregation energy each and any shift, and a finer k-mesh moved those by up to 0.03 eV. A longer search found one lower site for that energy, of N by 0.18 eV, and a form of Se in Si that only a dense sheet can take.", "limits": "This is one ordered interface at 0 K, with one dopant atom in each cell. It has no steps, dislocations, vacancies, clusters or second phases, which can dominate a real sample, and nothing tests whether so much of the dopant would dissolve.", "interface": "Calculated figures here are r²SCAN's, unless another method is named. The slab has 29 Å of Si(001), at r²SCAN's lattice constant (a = 5.444 Å), under 15 Å of SiO₂. The oxide is one small network of SiO₄ tetrahedra, of about 2.2 g/cm³ on average, which stands in for the glass but repeats with the cell. The middle of its widest cage is about 2.9 Å from the nearest atom. No bond dangles, and hydrogen closes both outer faces. The cell has four Si atoms that bond both to O and to the semiconductor, with which they are counted. They lie in one plane, and each has two O neighbours. Two O atoms each bridge two of them. It is from 288 networks that were annealed by switching bonds under a model of springs. Of the denser ones with this bonding, the learned potential PET-MAD picked and annealed four of low energy, and r²SCAN's energies chose among those. A real interface has many local structures, and this is only one. It was relaxed in r²SCAN with its top free, and its outer atoms at both ends are held from then on. Two dozen coolings of 3 ps with PET-MAD, which began at 700 to 1900 K, reached no lower structure (by more than 0.015 eV, once r²SCAN had relaxed the nearest).", "definitions": "The segregation energy is that of the cell with Fe on the lowest site found at the interface, less that with it on the lowest found in one side's interior, both as an interstitial. It is negative where the dopant prefers the interface, which reaches from about 3.9 Å under the boundary to 4.3 Å over it. The boundary is the height at which Si, below, meets SiO₂. The energies in sites count from that lowest site at the interface. Every cell is neutral and has one dopant, so in an interior too the dopants form a sheet. Its carriers can pass to the other side, 1 to 2 nm away, so that reference isn't a bulk crystal's at a set Fermi level. The shift, or potential step, is the rise that the dopant gives to the bands of SiO₂ against those of Si, from the electrostatic potential at each side's deep atoms. Fe was also tried in place of O or Si, with DFT only where the potential put that near the lowest. Sites that replace different atoms are compared at the chemical potentials that the crystals Si and SiO₂ set, which is the oxygen-poor limit, with silica or germania in the quartz form.", "dopant_density_in_1e14_per_cm2": 1.69, "segregation_energy_eV": {"from the interior of Si": {"r2SCAN": 0.18, "HSE06": 0.17}, "from the interior of SiO₂": {"r2SCAN": null, "HSE06": null}}, "potential_step_eV": {"r2SCAN": -0.07, "HSE06": -0.06}, "lowest_site_at_the_interface": {"relaxed_in": "r2SCAN", "place": "the interface", "sort": "as an interstitial", "height_over_the_boundary_A": -3.3, "neighbours": "10 Si at 2.34 to 2.79 Å", "moment_muB": {"r2SCAN": 2.0}}, "partition_energy_eV": {"inside SiO₂ less inside Si": {"r2SCAN": null, "HSE06": null}}, "at_a_lower_density_in_r2SCAN": {"dopant_density_in_1e14_per_cm2": 0.84, "segregation_energy_eV": {"from the interior of Si": 0.17, "from the interior of SiO₂": null}, "potential_step_eV": -0.04, "neighbours_at_the_interface": "10 Si at 2.34 to 2.78 Å"}, "sites": [{"relaxed_in": "r2SCAN", "place": "the interior of Si", "sort": "as an interstitial", "height_over_the_boundary_A": -14.1, "neighbours": "10 Si at 2.38 to 2.73 Å", "moment_muB": {"r2SCAN": 2.0}, "counts_as_the_interface": false, "energy_eV": {"r2SCAN": -0.18}}, {"relaxed_in": "r2SCAN", "place": "the interior of Si", "sort": "as an interstitial", "height_over_the_boundary_A": -12.7, "neighbours": "10 Si at 2.38 to 2.73 Å", "moment_muB": {"r2SCAN": 2.0}, "counts_as_the_interface": false, "energy_eV": {"r2SCAN": -0.18, "HSE06": -0.17}}, {"relaxed_in": "r2SCAN", "place": "the interface", "sort": "as an interstitial", "height_over_the_boundary_A": -3.3, "neighbours": "9 Si at 2.33 to 2.77 Å", "moment_muB": {"r2SCAN": 2.0}, "counts_as_the_interface": true, "energy_eV": {"r2SCAN": 0.06, "HSE06": 0.06}, "potential_step_eV": {"r2SCAN": -0.06, "HSE06": -0.06}}, {"relaxed_in": "r2SCAN", "place": "the interface", "sort": "as an interstitial", "height_over_the_boundary_A": -3.3, "neighbours": "10 Si at 2.34 to 2.79 Å", "moment_muB": {"r2SCAN": 2.0}, "counts_as_the_interface": true, "energy_eV": {"r2SCAN": 0.0, "HSE06": 0.0}, "potential_step_eV": {"r2SCAN": -0.07, "HSE06": -0.06}}, {"relaxed_in": "r2SCAN", "place": "the interface", "sort": "as an interstitial", "height_over_the_boundary_A": -2.5, "neighbours": "6 Si at 2.28 to 2.37 Å", "moment_muB": {"r2SCAN": 2.0}, "counts_as_the_interface": true, "energy_eV": {"r2SCAN": 0.32}, "potential_step_eV": {"r2SCAN": 0.03}}, {"relaxed_in": "r2SCAN", "place": "the interface", "sort": "as an interstitial", "height_over_the_boundary_A": -2.5, "neighbours": "6 Si at 2.25 to 2.38 Å", "moment_muB": {"r2SCAN": 2.0}, "counts_as_the_interface": true, "energy_eV": {"r2SCAN": 0.31}, "potential_step_eV": {"r2SCAN": 0.04}}, {"relaxed_in": "r2SCAN", "place": "the interior of SiO₂", "sort": "in place of O", "height_over_the_boundary_A": 8.3, "neighbours": "1 O at 2.09 Å and 2 Si at 2.20 to 2.24 Å", "replaces_atom": 161, "moved_off_that_site_A": 1.2, "moment_muB": {"r2SCAN": 2.0}, "counts_as_the_interface": false, "energy_eV": {"r2SCAN": 2.48}, "raises_the_upper_ends_levels_against_the_lowers_by_eV": {"r2SCAN": -1.25}}, {"relaxed_in": "r2SCAN", "place": "the interior of SiO₂", "sort": "in place of O", "height_over_the_boundary_A": 9.0, "neighbours": "1 O at 2.09 Å and 2 Si at 2.15 to 2.19 Å", "replaces_atom": 135, "moved_off_that_site_A": 1.1, "moment_muB": {"r2SCAN": 2.0}, "counts_as_the_interface": false, "energy_eV": {"r2SCAN": 2.45}, "raises_the_upper_ends_levels_against_the_lowers_by_eV": {"r2SCAN": -0.33}}, {"relaxed_in": "r2SCAN", "place": "the interior of SiO₂", "sort": "as an interstitial", "height_over_the_boundary_A": 10.6, "neighbours": "1 O at 2.15 Å", "moment_muB": {"r2SCAN": 4.1}, "counts_as_the_interface": false, "energy_eV": {"r2SCAN": 2.66, "HSE06": 1.91}, "raises_the_upper_ends_levels_against_the_lowers_by_eV": {"r2SCAN": -0.68}}], "change_in_an_electrons_potential_energy": {"about": "In r²SCAN, with the dopant on that lowest site: the median over the other atoms in slices of 4 Å, against the deep atoms of Si.", "height_over_the_boundary_A": [-29, -26, -22, -18, -14, -10, -6, -2, 3, 7, 10, 14], "eV": [0.0, 0.0, 0.0, 0.0, 0.0, -0.01, -0.04, -0.1, -0.07, -0.07, -0.07, -0.07]}, "why_null": ["For r²SCAN's segregation energy from SiO₂, HSE06's segregation energy from SiO₂, r²SCAN's partition energy, HSE06's partition energy and the lower density's energy from SiO₂: such values for the interior of SiO₂ missed measurements by 2.5 eV or more, so the calculated energies in the oxide are given only in sites."], "structures": {"about": "Cartesian positions in Å, both relaxed in r²SCAN. The doped one has the lowest site at the interface, and began from PET-MAD's relaxed structure. Atoms count from 1.", "cell": [[7.6995, 0.0, 0.0], [0.0, 7.6995, 0.0], [0.0, 0.0, 59.0747]], "boundary_z": 36.48, "held_atoms": [81, 82, 83, 84, 85, 86, 87, 88, 89, 90, 91, 92, 93, 94, 95, 96, 103, 106, 109, 113, 117, 118, 119, 120, 122, 126, 132, 148, 150, 155], "clean": ["Si 3.843 2.349 35.931", "Si 3.910 5.507 36.017", "Si 7.666 1.525 35.892", "Si 0.000 6.081 36.007", "Si 5.747 1.912 34.605", "Si 5.798 5.778 34.652", "Si 1.916 1.953 34.639", "Si 1.952 5.795 34.719", "Si 5.817 3.858 33.279", "Si 5.726 7.686 33.264", "Si 1.970 0.003 33.310", "Si 1.887 3.890 33.304", "Si 3.845 3.860 31.965", "Si 3.836 7.684 31.887", "Si 0.009 0.011 31.967", "Si 0.009 3.881 31.897", "Si 3.846 1.942 30.580", "Si 3.842 5.756 30.556", "Si 0.011 1.927 30.582", "Si 0.001 5.809 30.562", "Si 5.778 1.935 29.223", "Si 5.774 5.785 29.205", "Si 1.927 1.933 29.210", "Si 1.921 5.780 29.196", "Si 5.781 3.855 27.851", "Si 5.770 0.014 27.851", "Si 1.930 0.010 27.845", "Si 1.918 3.853 27.842", "Si 3.852 3.856 26.491", "Si 3.852 0.011 26.482", "Si 7.698 0.009 26.491", "Si 7.697 3.853 26.480", "Si 3.851 1.935 25.123", "Si 3.852 5.781 25.127", "Si 7.698 1.928 25.121", "Si 7.698 5.783 25.127", "Si 5.774 1.931 23.760", "Si 5.775 5.781 23.764", "Si 1.925 1.932 23.763", "Si 1.925 5.781 23.766", "Si 5.775 3.856 22.401", "Si 5.774 0.005 22.401", "Si 1.926 0.005 22.403", "Si 1.924 3.857 22.403", "Si 3.849 3.856 21.041", "Si 3.849 0.005 21.039", "Si 0.000 0.005 21.041", "Si 0.000 3.856 21.040", "Si 3.850 1.930 19.680", "Si 3.849 5.779 19.678", "Si 0.000 1.930 19.680", "Si 0.000 5.780 19.679", "Si 5.775 1.929 18.319", "Si 5.775 5.779 18.318", "Si 1.925 1.929 18.318", "Si 1.925 5.779 18.317", "Si 5.775 3.854 16.957", "Si 5.775 0.004 16.957", "Si 1.925 0.004 16.957", "Si 1.925 3.854 16.956", "Si 3.850 3.853 15.596", "Si 3.850 0.003 15.595", "Si 0.000 0.003 15.596", "Si 0.000 3.853 15.595", "Si 3.850 1.928 14.234", "Si 3.850 5.777 14.235", "Si 0.000 1.928 14.234", "Si 0.000 5.778 14.234", "Si 5.775 1.927 12.873", "Si 5.775 5.777 12.874", "Si 1.925 1.927 12.873", "Si 1.925 5.777 12.874", "Si 5.775 3.852 11.513", "Si 5.775 0.002 11.513", "Si 1.925 0.002 11.513", "Si 1.925 3.852 11.513", "Si 3.850 3.850 10.153", "Si 3.850 0.000 10.153", "Si 7.700 0.000 10.153", "Si 7.700 3.850 10.153", "Si 3.850 1.925 8.796", "Si 3.850 5.775 8.796", "Si 0.000 1.925 8.796", "Si 0.000 5.775 8.796", "Si 5.775 1.925 7.435", "Si 5.775 5.775 7.435", "Si 1.925 1.925 7.435", "Si 1.925 5.775 7.435", "H 5.775 0.771 6.500", "H 5.775 3.079 6.500", "H 5.775 6.929 6.500", "H 5.775 4.621 6.500", "H 1.925 3.079 6.500", "H 1.925 0.771 6.500", "H 1.925 4.621 6.500", "H 1.925 6.929 6.500", "Si 2.503 0.457 43.244", "Si 2.191 3.413 42.902", "Si 4.037 0.150 38.207", "Si 5.508 4.362 40.157", "Si 4.369 4.125 49.252", "Si 5.080 4.545 43.106", "Si 2.013 3.015 51.055", "Si 2.470 4.147 39.978", "Si 6.377 7.444 40.085", "Si 1.561 7.623 50.669", "Si 7.018 1.248 45.543", "Si 1.193 6.640 45.684", "Si 6.255 0.644 50.595", "Si 7.571 4.039 44.654", "Si 5.582 0.017 43.004", "Si 5.006 1.425 47.889", "Si 6.701 3.592 51.201", "Si 0.070 3.739 38.158", "Si 3.050 6.673 48.126", "Si 1.749 7.223 40.291", "H 6.533 4.315 52.465", "H 2.274 3.100 52.499", "H 2.160 6.969 51.837", "H 5.153 7.504 51.079", "O 2.300 6.230 46.774", "O 3.147 3.852 50.273", "O 1.985 6.841 49.324", "O 1.953 0.068 41.785", "O 5.694 1.403 46.439", "O 6.261 2.039 51.434", "O 0.322 0.186 46.231", "O 2.261 3.235 41.296", "O 6.003 3.924 44.262", "O 5.458 6.111 43.092", "O 6.636 3.599 39.301", "O 7.649 7.562 50.820", "O 7.560 2.498 37.176", "O 2.856 0.152 39.306", "O 0.103 2.668 45.480", "O 6.081 0.992 49.020", "O 3.902 3.915 36.449", "O 7.693 7.671 36.447", "O 3.782 0.385 47.885", "O 0.258 7.572 39.765", "O 0.201 5.372 45.500", "O 6.602 0.662 44.080", "O 5.896 5.915 40.153", "O 3.508 4.247 43.390", "O 1.961 5.629 40.343", "O 6.090 0.429 41.524", "O 5.486 3.861 41.692", "O 0.554 3.650 50.724", "O 3.995 6.453 37.362", "O 2.066 1.465 50.578", "O 1.931 7.089 44.309", "O 3.784 1.404 37.243", "O 7.637 5.158 37.368", "O 4.124 5.525 48.493", "O 5.765 4.254 50.058", "O 0.829 4.162 43.343", "O 5.475 0.402 38.914", "O 4.458 2.914 48.187", "O 4.105 0.566 43.270", "O 1.557 3.595 38.774", "O 2.056 1.963 43.591", "O 4.027 4.136 39.540"], "doped": ["Si 3.859 2.389 35.935", "Si 3.915 5.532 36.002", "Si 7.675 1.491 35.900", "Si 0.001 6.069 36.024", "Si 5.742 1.885 34.609", "Si 5.818 5.769 34.649", "Si 1.931 1.929 34.666", "Si 1.940 5.786 34.724", "Si 5.820 3.861 33.264", "Si 5.730 7.669 33.255", "Si 1.969 -0.010 33.314", "Si 1.882 3.893 33.296", "Si 3.843 3.837 31.962", "Si 3.833 7.689 31.886", "Si 0.015 -0.028 31.931", "Si 0.014 3.916 31.866", "Si 3.844 1.935 30.571", "Si 3.839 5.749 30.565", "Si 0.010 1.932 30.562", "Si 0.002 5.806 30.505", "Si 5.773 1.936 29.220", "Si 5.753 5.786 29.185", "Si 1.930 1.934 29.205", "Si 1.940 5.780 29.174", "Si 5.775 3.851 27.839", "Si 5.765 0.020 27.838", "Si 1.934 0.016 27.831", "Si 1.923 3.848 27.827", "Si 3.852 3.856 26.472", "Si 3.851 0.016 26.464", "Si 7.697 0.009 26.482", "Si 7.696 3.853 26.471", "Si 3.850 1.937 25.102", "Si 3.851 5.783 25.112", "Si 7.697 1.928 25.110", "Si 7.698 5.783 25.116", "Si 5.776 1.931 23.744", "Si 5.775 5.782 23.749", "Si 1.922 1.932 23.747", "Si 1.924 5.782 23.753", "Si 5.776 3.857 22.386", "Si 5.774 0.005 22.385", "Si 1.924 0.006 22.388", "Si 1.922 3.858 22.388", "Si 3.849 3.856 21.026", "Si 3.849 0.005 21.025", "Si 0.000 0.005 21.024", "Si 0.000 3.857 21.023", "Si 3.849 1.930 19.664", "Si 3.849 5.779 19.663", "Si 0.000 1.930 19.663", "Si 0.000 5.781 19.661", "Si 5.774 1.929 18.301", "Si 5.774 5.779 18.300", "Si 1.925 1.930 18.301", "Si 1.925 5.779 18.300", "Si 5.774 3.854 16.939", "Si 5.774 0.004 16.939", "Si 1.925 0.005 16.938", "Si 1.925 3.854 16.938", "Si 3.850 3.853 15.577", "Si 3.850 0.004 15.576", "Si 0.000 0.003 15.577", "Si 0.000 3.853 15.577", "Si 3.850 1.928 14.215", "Si 3.850 5.778 14.215", "Si 0.000 1.928 14.215", "Si 0.000 5.778 14.215", "Si 5.775 1.927 12.853", "Si 5.775 5.777 12.853", "Si 1.925 1.927 12.853", "Si 1.925 5.777 12.853", "Si 5.775 3.852 11.492", "Si 5.775 0.002 11.492", "Si 1.925 0.002 11.492", "Si 1.925 3.852 11.492", "Si 3.850 3.850 10.132", "Si 3.850 0.001 10.132", "Si 7.700 0.001 10.132", "Si 7.700 3.850 10.132", "Si 3.850 1.925 8.773", "Si 3.850 5.775 8.773", "Si 0.000 1.925 8.773", "Si 0.000 5.775 8.773", "Si 5.775 1.925 7.412", "Si 5.775 5.775 7.412", "Si 1.925 1.925 7.412", "Si 1.925 5.775 7.412", "H 5.775 0.771 6.478", "H 5.775 3.079 6.478", "H 5.775 6.929 6.478", "H 5.775 4.621 6.478", "H 1.925 3.079 6.478", "H 1.925 0.771 6.478", "H 1.925 4.621 6.478", "H 1.925 6.929 6.478", "Si 2.499 0.447 43.237", "Si 2.178 3.407 42.890", "Si 4.036 0.172 38.198", "Si 5.508 4.358 40.153", "Si 4.369 4.125 49.251", "Si 5.066 4.539 43.107", "Si 2.013 3.015 51.055", "Si 2.467 4.140 39.952", "Si 6.368 7.445 40.091", "Si 1.561 7.623 50.669", "Si 7.017 1.243 45.542", "Si 1.191 6.636 45.682", "Si 6.255 0.644 50.595", "Si 7.566 4.036 44.650", "Si 5.568 0.013 43.013", "Si 5.006 1.425 47.890", "Si 6.701 3.592 51.201", "Si 0.065 3.718 38.157", "Si 3.049 6.673 48.125", "Si 1.747 7.222 40.269", "H 6.533 4.315 52.465", "H 2.274 3.100 52.499", "H 2.160 6.969 51.837", "H 5.153 7.504 51.079", "O 2.303 6.231 46.769", "O 3.147 3.852 50.273", "O 1.984 6.841 49.323", "O 1.991 0.030 41.770", "O 5.694 1.402 46.439", "O 6.261 2.039 51.434", "O 0.321 0.181 46.231", "O 2.255 3.249 41.284", "O 5.998 3.924 44.261", "O 5.428 6.108 43.096", "O 6.640 3.585 39.311", "O 7.649 7.562 50.820", "O 7.526 2.496 37.159", "O 2.837 0.173 39.277", "O 0.101 2.663 45.472", "O 6.082 0.992 49.019", "O 3.913 3.943 36.459", "O 7.688 7.649 36.487", "O 3.781 0.385 47.888", "O 0.249 7.590 39.779", "O 0.200 5.365 45.502", "O 6.600 0.650 44.082", "O 5.903 5.910 40.145", "O 3.497 4.227 43.395", "O 1.945 5.626 40.276", "O 6.069 0.421 41.531", "O 5.474 3.863 41.691", "O 0.554 3.650 50.724", "O 4.000 6.485 37.342", "O 2.066 1.465 50.578", "O 1.919 7.083 44.301", "O 3.808 1.439 37.240", "O 7.637 5.144 37.381", "O 4.123 5.524 48.493", "O 5.765 4.254 50.058", "O 0.820 4.162 43.337", "O 5.465 0.410 38.926", "O 4.458 2.915 48.186", "O 4.100 0.579 43.297", "O 1.559 3.556 38.758", "O 2.024 1.949 43.558", "O 4.029 4.134 39.528", "Fe -0.001 1.943 33.186"]}, "notes_on_the_results": {"warnings": ["In r²SCAN Fe lies lower inside Si than on any site that was found at the interface."]}, "run_times": ["r²SCAN relaxation in our DFT code, 51 runs (162 to 324 atoms): 82 to 5,850 s each on 16 vCPUs (AMD EPYC).", "search of the dopant's sites with the learned potential PET-MAD (162 atoms): 554 s on 16 vCPUs (Intel Xeon).", "r²SCAN single point in our DFT code, 14 runs (2 to 324 atoms): 4 to 617 s each on 16 vCPUs (AMD EPYC).", "r²SCAN single point in our DFT code, 12 runs (162 to 325 atoms): 281 to 1,349 s each on 32 vCPUs (AMD EPYC).", "HSE06 single point in our DFT code, 5 runs (162 to 163 atoms): 182 to 710 s each on 32 vCPUs (AMD EPYC).", "HSE06 single point in our DFT code, 4 runs (162 to 163 atoms): 93 to 341 s each on 16 vCPUs (AMD EPYC).", "run in our DFT code that needed a larger machine (163 atoms): 477 s on 32 vCPUs (AMD EPYC).", "run in our DFT code that needed a larger machine (163 atoms): 1,176 s on 60 vCPUs (Intel Xeon).", "HSE06 single point in our DFT code (163 atoms): 1,767 s on 60 vCPUs (Intel Xeon).", "run in our DFT code that needed a larger machine (163 atoms): 486 s on 16 vCPUs (AMD EPYC).", "r²SCAN relaxation in our DFT code, 3 runs (325 atoms): 287 to 1,058 s each on 32 vCPUs (AMD EPYC).", "r²SCAN band edges of a bulk crystal in our DFT code, 2 runs (2 atoms): 4 to 5 s each on 16 vCPUs (AMD EPYC).", "HSE06 band edges of a bulk crystal in our DFT code (2 atoms): 6 s on 16 vCPUs (AMD EPYC)."]}